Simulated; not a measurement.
{"film": "amorphous InGaZnO₄ (cooled at 3 K/ps)", "defect": "one Cl in place of an O", "series": "Cl atoms in place of O in amorphous InGaZnO₄ (cooled at 3 K/ps), from site to site", "method": "Plane-wave PAW DFT in our DFT code, at the one k-point (¼, ¼, ¼) and at the film's own fixed lattice. r²SCAN found the structures, with the middle of a smooth cutoff at 330 eV in the searches and then at 540 eV. HSE06, DD-PBE0 and HISS are single points at those structures, at 510 eV. DD-PBE0 has 1/ε∞ = 0.275 of exact exchange, by the film's calculated ε∞, and HISS is a double range-separated hybrid. An even number of electrons was relaxed without spin, and then tested for a lower magnetic state in r²SCAN, but not in the hybrids. \"HSE06, relaxed\" is no single point, but has each structure converged again in HSE06. At each charge DFT relaxed starting structures about the site. Where a first round of those gave a form of the wanted sort, with an even number of electrons, a learned potential proposed more. The lowest form of that sort was taken, which needn't be the lowest in the cell. Where hops were searched, it then settled, step by step, into any lower minimum that it reaches with its charge kept, either over less than 0.2 eV or, if that minimum is no hop away, by a way no higher than its lowest hop. The film wasn't annealed about it. At +1 it's the ion Cl⁻ at the chosen O's site, or within 2.5 Å of it. At −1, r²SCAN searched for a form that traps two further electrons on metals, of which one lies within 4.2 Å of that site or of the ion. Where there is none, or the level (+1/−1) lies over the conduction edge, it's a shallow donor as far as this search shows, and any such trap is at most metastable. Its starts had the ion at or beside its site, so that form and level are for an ion that has had no time to diffuse away. Parting into a neutral vacancy and a distant ion is often lower, and is estimated apart, where both were calculated. That adds the vacancy's formation energy to that of the added ion that is its cell's lowest in r²SCAN, with no interaction or barrier. Charge 0 wasn't searched, since all three traps of one electron that we tested gave it to the band in a larger cell. A formation energy has the Fermi level at the same method's conduction edge, counts Cl from ½Cl₂ and O from ½O₂ at rest, and has Kumagai and Oba's correction for a charge's images. A level (q/q′) is the Fermi level at which those charges' lowest forms tie. Unless they say otherwise, levels are counted from the same method's conduction edge in the perfect cell, with its atoms at rest, so a positive one is in the band. The valence edge is that cell's highest filled level, and a level under it means that the holes would rather be in the band. Two charges' forms may lie at different places, and what is calculated from both then includes the energy of that move. The edges are from a 2×2×2 mesh through Γ. Electrons that spread over more than a quarter of the atoms are the band's, and give no value. Atoms' charges and spins, lengths and harmonic wavenumbers are r²SCAN's, the last with all but the defect's own atoms held. A free energy adds the ideal gases, those atoms' modes and an O₂'s spin states, less the chosen O's three modes for each O of the film that those atoms include or replace, and no other change in the film's vibrations or edges. To see whether the glass itself had relaxed, each of r²SCAN's forms was undone and relaxed, which can miss a gain. A form one hop away wasn't, and may include one. It's the end of a hop that was recorded, and others may end lower. In, Ga and Zn count as bonded to O, F or N within 2.65, 2.35 and 2.5 Å, and to Cl within 0.35 more. Two anions are bonded within 2.1 Å, or 2.3 with Cl. A metal's count of O leaves out an added O₂. Its bond to O is broken or made if it passes that length by 0.15 Å on both sides. Coordinates are in Å from the middle of the defect's anions, or from the O that has most of a lone hole, as are a form's distances to the chosen site and to other forms. The film's change leaves out any atom that is added or taken out, with its bonds.", "film's_making": "The film is modelled by 8 cubic, periodic and stoichiometric cells of 168 atoms, with no surface and no hydrogen of their own. A learned potential cooled each from a melt, at 3 K/ps from 1,900 to 700 K, at no pressure. r²SCAN relaxed the cells to zero pressure, though a cube keeps a shear stress of about 1 GPa, and aged them: it put a vacancy (neutral, and +2) or a proton at each O, or a hydride beside each metal atom, relaxed, undid that and relaxed again, and kept any form that was over 0.04 eV lower with no O–O or metal–metal bond. A wider search can still find lower ones. A sputtered or ALD film isn't made so, and its structure may differ.", "known_errors": "At 30 sites of ten such defects in three compositions, r²SCAN's search was repeated with up to twice the starts and other random shakes. Of their 55 forms, 51 kept their energy within 0.05 eV. The other four differed by 0.3 to 0.5 eV (20 to 35% of r²SCAN's mean gap), two each way, so a search can miss a lower form. The two that fell were among the five traps beside F or Cl, so the level (+1/−1) may well be too high, there by 0.15 eV. In cells four times as large, relaxed again in r²SCAN at the lower cutoff and with no new search, 55 formation energies moved by 0.13 eV, and 39 levels by 0.12 (root mean squares; both about 9% of that gap). Those of charged added O, of two holes and of two trapped electrons moved by up to 0.5. At the same structures, 16 r²SCAN levels differed in VASP by 0.04 eV, and 47 formation energies by 0.08 (root mean squares; 3 and 6% of that gap). At 15 sites this defect's formation energy at +1 was higher there, by 0.13 eV (9%) on average, for a reason that we haven't traced. From each method's conduction edge, 27 two-electron levels of added O, and of N, F or Cl in an O's place, lay on average 0.60 eV higher in r²SCAN than in the RPA with G₀W₀'s edge, and 0.42 higher in HSE06 (20 and 14% of G₀W₀'s gap). DD-PBE0's and HISS's differed from the RPA's by 2 and 4% of it (root mean squares).", "lab_check": "No energy or level of this defect in an amorphous film was compared with a measurement, so those and their trends with composition are unchecked. In crystals, the enthalpies of making ZnCl₂, GaCl₃ and InCl₃ from their metals' oxides and Cl₂, with O₂ given off, were compared with measured ones, at 298 K and with r²SCAN's harmonic modes. HSE06's were 0.06 eV off for each Cl (a root mean square; 25% of these small enthalpies), within our bar of 0.2 eV, r²SCAN's 28%, DD-PBE0's 24% and HISS's 9%. HSE06's changes between metals were off by 12% of the measured changes, within our bar of 50%. None has dispersion, which would lower these open crystals, so errors may cancel there. HSE06's gap of amorphous InGaZnO₄ is 21% under measured ones, and DD-PBE0's and HISS's are 8 to 9% over.", "cell": {"atoms": "In24 Ga24 Zn24 O96", "side_Å": 12.88, "film's_density_g/cm³": 5.88}, "site": "cell 5, site 91 (InGaZn), an O that was chosen at random, apart from its cell's others", "that_O_in_the_perfect_film": {"its_metals_(and_how_many_O_each_has)": "Ga at 1.87 Å (4 O), Zn at 2.06 Å (4 O), In at 2.12 Å (5 O)", "Bader_charge_e": -1.29, "electron's_potential_energy_over_the_mean_at_O_eV": -0.02, "atoms_within_3.5_Å_of_it_xyz": "O 0.00 0.00 0.00; Ga -1.60 -0.92 0.32; Zn 0.61 0.91 1.74; In -0.07 1.93 -0.89; O -0.63 2.39 1.16; O -0.91 -2.57 0.73; Zn 0.91 -1.91 1.93; Ga 2.10 -1.53 -1.44; O -0.02 -0.41 2.99; O 0.46 -2.07 -2.21; O -2.24 1.82 -1.07; O -2.69 -0.11 1.61; O 2.38 0.19 -2.08; O 1.77 -2.77 -0.04; O -2.98 -1.16 -0.93; Zn -2.73 1.79 0.87; O 2.20 2.54 -0.79"}, "cell's_gap_eV": {"r²SCAN": 1.35, "HSE06": 2.49, "DD-PBE0": 3.43, "HISS": 3.4, "HSE06, relaxed": 2.57}, "calculated_static_permittivity_in_the_correction": 12.8, "charges": [{"charge": "+1", "starting_structures": "35", "it_is": "a chloride ion", "its_anions": [{"atom": "Cl", "its_metals_(and_how_many_O_each_has)": "Zn at 2.40 Å (3 O), In at 2.55 Å (4 O), Zn at 2.85 Å (5 O)", "Bader_charge_e": -0.66}], "from_the_chosen_site_Å": 0.35, "film's_change": {"furthest_move": "Ga by 1.17 Å", "move_over_0.5_Å": "1 Ga, 2 O and 2 In", "bonds_broken": "4 In–O and 1 Zn–O", "bonds_made": "3 In–O and 1 Ga–O"}, "atoms_within_3.5_Å_xyz": "Cl 0.00 0.00 0.00; Zn 0.32 1.09 2.11; In -0.44 2.42 -0.66; Ga 1.88 -1.48 -1.28; Zn 0.52 -1.80 2.15; O -0.81 2.49 1.40; O 0.30 -2.10 -2.13; O -1.29 -2.54 0.97; O 2.23 0.22 -2.01; O 1.45 -2.71 0.16; Ga -2.79 -1.49 0.87; O -0.20 -0.29 3.29; O -2.58 1.97 -0.79; O 1.94 2.64 -0.63; O -2.75 0.00 1.93", "its_own_atoms'_wavenumbers_cm⁻¹": [272, 204, 135], "formation_energy_eV": {"r²SCAN": 0.81, "HSE06": 1.07, "DD-PBE0": 1.43, "HISS": 1.35, "HSE06, relaxed": 1.1}, "of_which_the_images'_correction_in_r²SCAN_eV": 0.08, "to_add_for_a_free_energy_eV": {"against": "1 bar of Cl₂ and 0.2 bar of O₂", "100 °C": -0.04}}, {"charge": "−1", "starting_structures": "46, of which 31 shared their charge with a band, or had no bond to hold it", "it_is": "a chloride ion, with two electrons trapped near it", "its_anions": [{"atom": "Cl", "its_metals_(and_how_many_O_each_has)": "Zn at 2.32 Å (3 O), Zn at 2.53 Å (4 O), Ga at 2.59 Å (4 O), In at 2.88 Å (3 O)", "Bader_charge_e": -0.67}], "trapped_electrons": {"of_the_highest_filled_level": "In with 3 O has 22% (and gains 0.77 e), Zn with 3 O has 15% (and gains 0.29 e)", "closest_of_those_metals": "In–Zn at 2.71 Å, against 3.49 in the perfect film"}, "from_the_chosen_site_Å": 0.68, "film's_change": {"furthest_move": "O by 1.82 Å", "move_over_0.5_Å": "5 O, 2 Ga, 3 Zn and 5 In", "bonds_broken": "7 In–O and 7 Zn–O", "bonds_made": "6 In–O, 2 Ga–O and 1 Zn–O"}, "atoms_within_3.5_Å_xyz": "Cl 0.00 0.00 0.00; Zn -0.02 1.22 1.97; Zn 0.08 -1.61 1.95; Ga 1.53 -1.51 -1.44; In -1.71 2.14 -0.90; O -0.14 -1.93 -2.22; O -1.00 2.58 1.08; O 1.08 -2.79 -0.03; O 2.08 0.15 -2.18; O -1.69 -2.46 0.78; O -0.59 -0.15 3.18; O 3.22 -0.41 0.04; O 1.81 2.66 -0.80; Ga 3.02 1.23 -0.88; O 1.86 1.74 2.31; O -3.03 0.10 1.72", "its_own_atoms'_wavenumbers_cm⁻¹": [283, 175, 140], "trapped_electrons'_Kohn–Sham_level_from_the_conduction_edge_eV": {"r²SCAN": -0.31, "HSE06": -0.92, "DD-PBE0": -1.76, "HISS": -1.41, "HSE06, relaxed": -1.01}, "formation_energy_eV": {"r²SCAN": 2.76, "HSE06": 2.58, "DD-PBE0": 2.16, "HISS": 2.17, "HSE06, relaxed": 2.55}, "of_which_the_images'_correction_in_r²SCAN_eV": 0.08, "to_add_for_a_free_energy_eV": {"against": "1 bar of Cl₂ and 0.2 bar of O₂"}}], "between_the_charges'_forms_in_r²SCAN_Å": {"+1 and −1": 0.4}, "levels_from_the_conduction_edge_eV": {"(+1/−1)": {"r²SCAN": 0.98, "HSE06": 0.76, "DD-PBE0": 0.36, "HISS": 0.41, "HSE06, relaxed": 0.73}}, "stablest_of_these_charges_at_the_conduction_edge,_before_any_hop": {"r²SCAN": "+1", "HSE06": "+1", "DD-PBE0": "+1", "HISS": "+1", "HSE06, relaxed": "+1"}, "those_methods_agree_on_it": true, "formation_energy_of_this_site's_bare_vacancy,_before_any_settling_elsewhere,_by_charge_eV": {"+2": {"r²SCAN": 3.36, "HSE06": 3.59, "DD-PBE0": 4.42, "HISS": 4.54, "HSE06, relaxed": 3.66}, "0": {"r²SCAN": 3.63, "HSE06": 3.41, "DD-PBE0": 3.46, "HISS": 3.71, "HSE06, relaxed": 3.41}}, "energy_of_filling_it_from_½Cl₂,_with_electrons_at_the_conduction_edge_eV": {"from charge 0 to +1": {"r²SCAN": -2.82, "HSE06": -2.34, "DD-PBE0": -2.03, "HISS": -2.36, "HSE06, relaxed": -2.31}, "from charge +2 to +1": {"r²SCAN": -2.56, "HSE06": -2.52, "DD-PBE0": -2.99, "HISS": -3.19, "HSE06, relaxed": -2.55}}, "if_it_parts_into_that_vacancy_and_a_distant_ion": {"added_ions_compared_in_this_cell": 1, "formation_energy_of_the_lowest_at_−1_eV": {"r²SCAN": -1.14, "HSE06": -0.95, "DD-PBE0": -1.4, "HISS": -1.5, "HSE06, relaxed": -0.99}, "its_sum_with_the_neutral_vacancy's_eV": {"r²SCAN": 2.49, "HSE06": 2.46, "DD-PBE0": 2.06, "HISS": 2.21, "HSE06, relaxed": 2.42}, "that_sum_over_the_searched_form_at_−1_eV": {"r²SCAN": -0.27, "HSE06": -0.12, "DD-PBE0": -0.1, "HISS": 0.03, "HSE06, relaxed": -0.13}, "level_(+1/−1)_with_that_sum,_from_the_conduction_edge_eV": {"r²SCAN": 0.84, "HSE06": 0.69, "DD-PBE0": 0.31, "HISS": 0.43, "HSE06, relaxed": 0.66}, "note": "The bare vacancy is shallow in r²SCAN, so the band may take its electrons."}, "notes": ["At charge −1, in r²SCAN, the highest filled level lies within 0.55 eV of the conduction edge, so in a larger cell the band may take its electrons.", "In r²SCAN, HSE06, DD-PBE0, HISS and relaxed HSE06 it's a shallow donor here, unless the ion can leave its site behind, and this form at −1 is at most metastable."], "note_on_the_runs": "A run of rough relaxations has up to four, with the time of all and the steps of the longest.", "run_times": ["rough r²SCAN relaxations of a search, in our DFT code, 39 runs (168 atoms): 96 to 3,163 s each on 4 vCPUs (AMD EPYC, Intel Xeon).", "relaxations with a learned potential, and not DFT (168 atoms): 9 s on one shared H100.", "r²SCAN relaxation and single point, in our DFT code, 4 runs (168 atoms): 228 to 597 s each on 8 vCPUs (AMD EPYC, Intel Xeon).", "single points in HSE06, DD-PBE0, HISS, with the search for lower states, in our DFT code, 2 runs (168 atoms): 43 to 56 s each on one H100.", "HSE06 relaxation and single point, in our DFT code, 2 runs (168 atoms): 24 to 25 s each on one H100.", "r²SCAN force constants by finite differences, in our DFT code, 3 runs (168 atoms): 184 to 587 s each on 8 vCPUs (AMD EPYC, Intel Xeon).", "the molecule Cl₂ in each method, with its modes, in our DFT code (2 atoms): 314 s on 8 vCPUs (Intel Xeon).", "the molecule O₂ in each method, in our DFT code (2 atoms): 256 s on 8 vCPUs (AMD EPYC).", "rough r²SCAN relaxations of a search, in our DFT code (168 atoms): 42 s on 8 vCPUs (Intel Xeon).", "single points in HSE06, DD-PBE0, HISS, with the search for lower states, in our DFT code (168 atoms): 40 s on one H200.", "HSE06 relaxation and single point, in our DFT code (168 atoms): 27 s on one H200.", "single points in r²SCAN, HSE06, DD-PBE0, HISS, with the search for lower states, in our DFT code (168 atoms): 118 s on one H200.", "single points in HSE06, with the search for lower states, in our DFT code (168 atoms): 39 s on one H200."]}